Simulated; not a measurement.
{"material": "amorphous Al₆₃Hf₂₅Si₁₂ oxynitride with 40% N", "family": "amorphous high-κ oxides", "design": {"base": "Al", "second": "Si", "second_percent": 12, "third": "Hf", "third_percent": 25, "fourth": null, "fourth_percent": 0, "nitrogen": 40}, "nominal_atomic_percent": {"Al": 26.2, "Hf": 10.4, "N": 23.36, "O": 35.04, "Si": 4.99}, "method": "One cell of this glass, which learned potentials quenched from the melt and DFT then relaxed. One cell's values scatter about the glass's. Springs kept the hot anions from pairing. So fast a quench leaves more disorder than a real glass has, and the composition may really crystallise or unmix. VASP then calculated the cells in r²SCAN+rVV10 at one k-point, without spin. A cell counts as relaxed if no force is over 0.15 eV/Å. A learned potential proposes how the ions follow a strain or a field, and directions in which it slides are pinned. That can leave one cell's modulus a fifth too high. The moduli are Voigt's averages, an upper bound. Neighbours are counted within 1.32 times the cation's usual distance to its three nearest anions, and their means are over the cations. The mean bond length averages each kind of bond's median. The formation energy is from the elements' crystals and molecules, whose runs had their own cutoff and k-meshes, with no correction. The electrons' responses are plain r²SCAN's. The spectrum is of independent electrons on a finer mesh, with the empty bands raised by HSE06's shift. Tauc's line is fitted where α is 30,000 to 200,000 per cm, and no gap is given where it ends well below the cells' lowest transitions. The index is at 633 nm, from ε∞ in a finite field, with that spectrum's dispersion.", "check_against_measurements": {"summary": "Against measurements on dense films and bulk glasses of oxides and oxynitrides, this method's mean error, and its root-mean-square error in a change, were: density 1% low and 5% (45 cases); Young's modulus 18% low and 21% (29 cases); index 1% high and 3% (34 cases); dielectric constant κ 3% low and 37% (76 cases); Tauc gap 13% low and 23% (31 cases, and 1 with no value). Over amorphous materials of all sorts, they were 1% high and 2% for 50 bond lengths, and 1% high and 13% for 53 coordination numbers. No formation energy or thermal conductivity was compared.", "properties": {"density": {"bar": "met", "least_change_taken_as_resolved": "12%"}, "Young's modulus": {"bar": "missed, with an error in a change of 21% (23% among films), against a bar of 11% and 64% for predicting no change", "least_change_taken_as_resolved": "26%"}, "refractive index": {"bar": "missed, with an error in a change of 4.1% among films, against a bar of 3.5% and 19% for predicting no change", "least_change_taken_as_resolved": "7%"}, "dielectric constant κ": {"bar": "missed, with an error in a change of 37% (45% among films), against a bar of 15% and 90% for predicting no change", "least_change_taken_as_resolved": "57%"}, "Tauc gap": {"bar": "missed, with an error in a change of 23%, against a bar of 9% and 39% for predicting no change", "least_change_taken_as_resolved": "26%"}, "mean bond length": {"bar": "missed, with an error in a change of 2.7% among films, against a bar of 2% and 22% for predicting no change", "least_change_taken_as_resolved": "4%"}, "mean coordination number": {"bar": "missed, with an error in a change of 13% (15% among films), against a bar of 10% and 69% for predicting no change", "least_change_taken_as_resolved": "17%"}}}, "atoms_in_the_cell": {"Al": 26, "Hf": 11, "N": 24, "O": 35, "Si": 5}, "density_g_per_cm3": 5.293, "youngs_modulus_gpa": 192.63, "mean_coordination": 4.667, "mean_bond_length_angstrom": 1.918, "formation_energy_ev_per_atom": -2.496, "bulk_modulus_gpa": 148.797, "shear_modulus_gpa": 74.998, "failures": [], "structure_from_the_learned_potential": {"cubic_cell_side_angstrom": 10.54, "positions_angstrom": {"Al": [[5.819, 9.757, 2.934], [4.141, 9.094, 0.968], [3.974, 6.403, 4.485], [7.217, 5.91, 4.218], [9.747, 2.06, 7.099], [8.809, 3.072, 0.653], [8.61, 8.919, 3.44], [2.416, 9.149, 9.334], [1.229, 8.406, 4.411], [1.148, 10.346, 7.078], [4.006, 1.789, 1.966], [7.485, 7.184, 8.054], [8.266, 0.535, 1.44], [5.05, 8.961, 8.496], [6.187, 8.112, 5.486], [1.656, 6.795, 10.3], [6.307, 1.792, 10.416], [9.298, 8.216, 6.312], [10.193, 8.667, 9.123], [9.279, 3.866, 3.669], [2.179, 2.738, 7.525], [2.251, 5.761, 7.541], [1.636, 4.434, 5.013], [5.252, 5.086, 6.466], [5.321, 5.948, 8.964], [0.307, 1.25, 9.689]], "Hf": [[7.359, 8.501, 0.315], [3.631, 9.613, 5.762], [5.518, 6.148, 1.588], [7.697, 10.49, 8.47], [0.45, 9.085, 1.354], [1.24, 3.629, 1.89], [9.379, 5.749, 0.539], [0.983, 1.157, 4.217], [5.526, 1.844, 7.319], [3.988, 2.834, 4.774], [3.302, 3.516, 10.124]], "N": [[5.992, 7.612, 9.251], [9.021, 3.765, 7.138], [8.736, 4.324, 9.834], [0.798, 5.416, 6.295], [7.898, 2.722, 4.0], [1.611, 10.079, 5.273], [0.808, 9.966, 9.873], [6.781, 2.587, 8.773], [6.582, 4.856, 2.832], [7.254, 2.372, 1.36], [3.479, 4.786, 5.211], [7.6, 0.013, 3.49], [3.803, 6.449, 2.653], [8.396, 8.622, 8.986], [0.89, 1.51, 7.771], [7.1, 0.076, 10.48], [1.724, 5.408, 0.881], [5.698, 8.359, 1.627], [10.489, 7.375, 10.395], [9.679, 4.19, 1.889], [8.931, 9.183, 1.628], [5.736, 6.354, 5.249], [6.753, 5.335, 7.942], [1.174, 7.713, 2.718]], "O": [[5.261, 2.407, 3.161], [4.589, 1.965, 0.229], [2.697, 1.85, 3.329], [9.068, 6.603, 7.07], [10.473, 9.044, 7.347], [2.079, 2.733, 5.73], [8.9, 5.257, 4.812], [4.228, 1.049, 5.789], [5.725, 10.519, 8.063], [5.577, 3.386, 6.006], [1.547, 5.122, 3.361], [2.544, 8.251, 0.511], [4.354, 10.526, 2.091], [4.061, 9.604, 9.814], [2.704, 9.712, 7.655], [4.879, 8.432, 6.823], [9.632, 1.481, 0.59], [2.811, 7.729, 5.068], [9.602, 1.172, 5.416], [1.46, 2.511, 0.028], [7.609, 6.538, 0.881], [9.907, 8.519, 4.693], [3.779, 2.458, 8.272], [4.09, 5.688, 7.704], [4.744, 5.149, 10.443], [7.235, 1.029, 6.224], [7.545, 8.519, 6.586], [9.197, 1.181, 8.558], [0.567, 0.139, 2.634], [3.286, 3.44, 1.616], [7.493, 7.668, 3.988], [2.055, 4.259, 8.509], [5.219, 9.233, 4.48], [0.345, 3.168, 3.994], [2.16, 7.218, 8.671]], "Si": [[7.988, 1.215, 4.77], [6.735, 3.144, 2.812], [7.794, 3.992, 8.424], [9.655, 5.183, 6.408], [2.136, 6.325, 2.375]]}}, "structure_relaxed_by_dft": {"cubic_cell_side_angstrom": 10.511, "positions_angstrom": {"Al": [[5.802, 9.734, 2.921], [4.119, 9.076, 0.974], [3.959, 6.385, 4.469], [7.196, 5.896, 4.206], [9.715, 2.045, 7.083], [8.792, 3.056, 0.648], [8.585, 8.899, 3.428], [2.409, 9.103, 9.308], [1.218, 8.384, 4.398], [1.156, 10.316, 7.067], [3.991, 1.804, 1.946], [7.463, 7.16, 8.034], [8.239, 0.531, 1.43], [5.012, 8.936, 8.464], [6.17, 8.091, 5.466], [1.65, 6.766, 10.274], [6.285, 1.773, 10.374], [9.27, 8.204, 6.296], [10.165, 8.634, 9.094], [9.25, 3.858, 3.667], [2.163, 2.747, 7.509], [2.242, 5.762, 7.515], [1.623, 4.42, 5.003], [5.218, 5.068, 6.442], [5.309, 5.94, 8.938], [0.307, 1.24, 9.662]], "Hf": [[7.349, 8.481, 0.314], [3.628, 9.581, 5.748], [5.516, 6.124, 1.577], [7.667, 10.439, 8.411], [0.458, 9.067, 1.35], [1.26, 3.563, 1.922], [9.397, 5.717, 0.549], [0.965, 1.16, 4.234], [5.498, 1.843, 7.292], [3.976, 2.839, 4.753], [3.29, 3.537, 10.092]], "N": [[5.98, 7.601, 9.223], [8.999, 3.75, 7.115], [8.722, 4.312, 9.803], [0.79, 5.424, 6.28], [7.871, 2.71, 3.999], [1.612, 10.049, 5.264], [0.808, 9.931, 9.842], [6.767, 2.574, 8.746], [6.572, 4.835, 2.822], [7.241, 2.349, 1.355], [3.464, 4.78, 5.226], [7.568, 0.019, 3.475], [3.805, 6.412, 2.634], [8.373, 8.584, 8.959], [0.891, 1.505, 7.757], [7.084, 0.067, 10.437], [1.703, 5.376, 0.874], [5.676, 8.336, 1.624], [10.459, 7.352, 10.355], [9.67, 4.144, 1.891], [8.915, 9.18, 1.629], [5.717, 6.331, 5.224], [6.732, 5.319, 7.911], [1.155, 7.67, 2.712]], "O": [[5.24, 2.398, 3.147], [4.572, 1.965, 0.218], [2.633, 1.918, 3.268], [9.03, 6.593, 7.054], [10.451, 9.018, 7.326], [2.073, 2.716, 5.711], [8.87, 5.251, 4.798], [4.208, 1.053, 5.759], [5.684, 10.494, 8.032], [5.563, 3.378, 5.981], [1.562, 5.091, 3.353], [2.534, 8.216, 0.528], [4.319, 0.0, 2.092], [4.046, 9.572, 9.795], [2.713, 9.686, 7.639], [4.868, 8.388, 6.799], [9.611, 1.467, 0.585], [2.801, 7.709, 5.042], [9.581, 1.16, 5.401], [1.464, 2.492, 0.043], [7.63, 6.522, 0.903], [9.877, 8.509, 4.679], [3.766, 2.478, 8.239], [4.074, 5.667, 7.697], [4.74, 5.144, 10.416], [7.229, 1.012, 6.223], [7.522, 8.522, 6.561], [9.179, 1.146, 8.531], [0.577, 0.139, 2.642], [3.308, 3.466, 1.598], [7.472, 7.65, 3.971], [2.026, 4.265, 8.491], [5.205, 9.208, 4.463], [0.334, 3.173, 4.024], [2.156, 7.22, 8.648]], "Si": [[7.961, 1.202, 4.756], [6.72, 3.127, 2.802], [7.771, 3.978, 8.397], [9.626, 5.175, 6.394], [2.133, 6.292, 2.356]]}}, "run_times": ["melt and quench on the learned potential PET-MAD-S 1.6 (with VASP's single points, to correct its pressure), 6 runs (101 atoms): 6,458 to 7,027 s each on 4 vCPUs (AMD EPYC).", "r²SCAN+rVV10 relaxation in VASP, 6 runs (101 atoms): 286 to 492 s each on 16 vCPUs (AMD EPYC, Intel Xeon).", "r²SCAN response to a field in VASP, 4 runs (101 atoms): 486 to 1,823 s each on 16 vCPUs (AMD EPYC, Intel Xeon).", "r²SCAN+rVV10 force constants in VASP, 4 runs (101 atoms): 552 to 612 s each on 16 vCPUs (AMD EPYC, Intel Xeon).", "r²SCAN+rVV10 elastic constants in VASP, 6 runs (101 atoms): 868 to 1,359 s each on 16 vCPUs (AMD EPYC).", "HSE06 levels in VASP, 4 runs (101 atoms): 115 to 201 s each on 16 vCPUs (AMD EPYC, Intel Xeon).", "r²SCAN optical spectrum in VASP, 4 runs (101 atoms): 454 to 822 s each on 16 vCPUs (AMD EPYC, Intel Xeon)."]}